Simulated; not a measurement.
{"formula": "CuGaS2", "space_group": "I-42d", "property": "an insulator's quasiparticle gap, as photoemission measures it", "method": {"name": "G₀W₀, starting from the crystal as relaxed in r²SCAN", "program": "dft", "settings": {"start": "HSE06"}, "as_run": ["G₀W₀ from HSE06, by the DFT code, on the structure that r²SCAN relaxed in the DFT code, with the screening's full dependence on frequency and without spin–orbit coupling or phonons."], "by_quantity": ["band gap, least direct gap: G₀W₀ from HSE06"], "in_general": "One step of many-body perturbation theory corrects a starting functional's band edges for screened exchange and correlation. Excitons, phonons and spin–orbit coupling, which usually lower absorption edges, are left out. Started from r²SCAN it averaged 0.1 eV above 24 simple solids' measured gaps, and started from HSE06 0.3, scattering by 0.2. Those tests extrapolated the basis, where this calculation takes the DFT code's correction for it, and their errors needn't hold where compact d or f levels form a band edge. The DFT code calculates the quasiparticle levels. Our own scripts extrapolate them in k-points, apply the DFT code's correction for the incomplete basis, interpolate the corrections onto the crystal's denser bands, and for heavy atoms may estimate spin–orbit coupling from its effect in r²SCAN."}, "notes": ["G₀W₀ from HSE06, by the DFT code, on the structure that r²SCAN relaxed in the DFT code, with the screening's full dependence on frequency and without spin–orbit coupling or phonons."], "caution": "Some of these results are doubtful; see the notes after them.", "values": {"band_gap_by_G₀W₀_from_HSE06_in_eV": 2.51, "least_direct_gap_by_G₀W₀_from_HSE06_in_eV": 2.51, "excess_of_the_least_direct_gap_over_the_band_gap_by_G₀W₀_from_HSE06_in_eV": 0}, "structure": {"cell": {"a": 5.319, "c": 10.513}, "sites": [["Cu", "4a", 0, 0, 0], ["Ga", "4b", 0, 0, 0.5], ["S", "8d", 0.2501, 0.25, 0.125]], "relaxed_in": "r²SCAN", "starting_structure": "a measured one from the Crystallography Open Database"}, "notes_on_the_results": {"notes": ["Band gap by G₀W₀: 2.51 eV, direct, at Γ.", "In HSE06, G₀W₀'s two edge states lie 2.15 eV apart. With bare exact exchange in place of HSE06's exchange and correlation they would lie 10.0 eV apart, so screening takes back 7.4 eV. The quasiparticles' weights Z are 0.76 at the top and 0.81 at the bottom.", "Convergence: 75 k-points, with the screening and the empty bands cut off at 100 eV, give an unconverged 2.10 eV between the final edge states. Extrapolating the mesh, from 32 and 75 points, changes that by 0.00 eV. The DFT code's own correction for the incomplete basis, taken from two further runs on that finer mesh, one without it and one with it and with the program's own choice of bands and screening cutoff, changes those states' separation by +0.41 eV. The numerical error is about ±0.25 eV, mostly from the basis. That error's share from the basis isn't measured for this crystal, but is taken as 40% of the correction, and at least 0.25 eV.", "The compact d levels of Cu converge very slowly with the basis in GW, so where they form a band edge, the gap rests on the DFT code's correction for that basis, and may be off by a few tenths of an eV. Spin–orbit coupling changes r²SCAN's gap by under 0.02 eV."], "on_the_method": {"caveats": ["The compact d levels of Cu converge very slowly with the basis in GW, so where they form a band edge, the gap rests on the DFT code's correction for that basis, and may be off by a few tenths of an eV.", "The numerical error is about ±0.25 eV, mostly from the basis. That error's share from the basis isn't measured for this crystal, but is taken as 40% of the correction, and at least 0.25 eV."], "uncertainty_of_the_calculation": {"band gap": "0.25 eV"}}}, "run_times": {"this_calculation": ["G₀W₀@HSE06 quasiparticle energies with their ground state (8 atoms, 32 k-points, 382 bands, 100 eV screening cutoff): 14 min on 4 vCPUs (Intel Xeon).", "G₀W₀@HSE06 quasiparticle energies with their ground state (8 atoms, 75 k-points, 382 bands, 100 eV screening cutoff): 6.6 min on 16 vCPUs (Intel Xeon).", "G₀W₀@HSE06 quasiparticle energies without the basis correction, with their ground state (8 atoms, 75 k-points, 382 bands, 100 eV screening cutoff): 2.1 min on 4 vCPUs (Intel Xeon).", "G₀W₀@HSE06 quasiparticle energies with the basis correction, with their ground state (8 atoms, 75 k-points, 247 bands, 100 eV screening cutoff): 1.7 min on 4 vCPUs (Intel Xeon).", "r²SCAN single point with band energies, 2 runs (8 atoms, 75 k-points): 4 s (bands at 1 k-point) and 10 s (bands at 16 k-points) on 4 vCPUs (Intel Xeon).", "r²SCAN+SOC single point with band energies (8 atoms, 75 k-points, with a search for the band edges over many further k-points): 45 s on 16 vCPUs (Intel Xeon).", "Together these used 3.1 vCPU-hours."]}}